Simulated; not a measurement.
{"material": "amorphous Ta₅₉Y₂₂Al₁₉ oxide", "nominal_atomic_percent": {"Al": 6.15, "O": 67.64, "Ta": 19.09, "Y": 7.12}, "how_its_cells_were_made": "The learned potential PET-MAD-S 1.6 cooled 6 melts of about 99 atoms (starting temperature 4000 to 4400 K) at 87 to 98 K/ps, with its pressure corrected to DFT's, to 45% of their starting temperature, and then to 300 K in a few ps. VASP, in r²SCAN+rVV10 without spin, then relaxed each glass's atoms and volume at 0 K. Springs kept the hot anions from pairing. So fast a quench leaves more disorder than a real glass has, and the composition may really crystallise or unmix.", "cells": 6, "density": {"method": "The volume that VASP's r²SCAN+rVV10 gave after the learned potential's quench.", "known_error": "It was 4% from the measured density (root mean square) in 45 oxide glasses and dense films.", "g_per_cm3": 6.72}, "thermal_conductivity": {"method": "Calculated by the harmonic theory of Allen and Feldman, in r²SCAN+rVV10 without spin, by our plane-wave PAW DFT code. That relaxed each cell's atoms again at its volume, to 0.003 eV/Å, and found its force constants by perturbation theory, at 500 eV and Γ. They were interpolated to 4×4×4 wavevectors, with the long-ranged forces of the Born charges. A mode's diffusivity sums its couplings to the others by the heat flux, and we gave that sum's delta function a Gaussian's standard deviation of 1.1 to 1.2 meV, which is four spacings of the lower half of the modes. The modes have Bose–Einstein statistics, and the structure is frozen at every temperature. Anharmonicity, the long free paths of sound waves, any electrons' heat and a film's interfaces are left out.", "known_error": "It usually reads low, and it failed its check on films. For about 55 bulk oxide glasses at room temperature, it gave a median 0.8 of the measured value, and 0.65 to 1.1 for eight in ten. About a quarter of those were measured as diffusivities, which we multiplied by our own heat capacities. For 19 oxide and nitride films the median was 0.8 too, but that range was 0.5 to 1.6, and it predicted the changes between one laboratory's films no better than assuming none. In–Zn and In–Ga–Zn oxides read 0.45 to 0.75, and no oxide of Hf or Zr could be checked. Other temperatures are nearly unchecked, and the cold values can be much lower still, as Si₃N₄'s was at 100 K.", "numerical_tests": "In tests on three to fourteen oxide cells each, other k-points, a higher cutoff or HSE06 moved the value at 300 K by under 2%. Twice the atoms moved Al₂O₃'s by 2%, and SiO₂'s by −1 ± 8%. VASP's force constants, with our own sum, agreed within 3% in two cells.", "cautions": ["Some of these results are doubtful; see the notes after them."], "at_300_k_w_per_m_k": 0.73, "its_standard_error_over_the_cells": 0.008, "by_cell_at_300_k_w_per_m_k": {"1": 0.7, "2": 0.713, "3": 0.738, "4": 0.754, "5": 0.741, "6": 0.737}, "thermal_diffusivity_at_300_k_mm2_per_s": 0.319, "by_temperature_w_per_m_k": {"100 K": 0.374, "150 K": 0.508, "200 K": 0.606, "250 K": 0.678, "300 K": 0.73, "400 K": 0.8, "500 K": 0.84, "600 K": 0.865}, "notes_on_the_results": {"cautions": ["In cells 2 and 5, some interpolated modes away from Γ are imaginary, and are left out."]}}, "minimum_thermal_conductivity": {"method": "Cahill and Pohl's formula, for comparison, with the speeds of sound from Voigt's averages of VASP's r²SCAN+rVV10 elastic constants. For those a learned potential proposed how the ions follow a strain.", "known_error": "For about 75 oxides and nitrides, the value at 300 K was a median 1.0 times the measured one, and 0.7 to 1.6 for eight in ten. Such cells' Young's moduli average about a fifth under the measured ones, so the speeds are probably a tenth low.", "longitudinal_and_transverse_speeds_km_per_s": [4.52, 2.42], "at_300_k_w_per_m_k": 0.85, "at_high_temperature_w_per_m_k": 0.93}, "thermodynamics": {"method": "Our harmonic sums over the same r²SCAN+rVV10 modes of our DFT code, at constant volume.", "known_error": "They weren't checked against measurements. They leave out anharmonicity, expansion, the glass transition and the configurational entropy.", "heat_capacity_j_per_g_k": {"100 K": 0.143, "150 K": 0.213, "200 K": 0.268, "250 K": 0.31, "300 K": 0.341, "400 K": 0.384, "500 K": 0.409, "600 K": 0.424}, "vibrational_entropy_at_300_k_j_per_k_and_mole_of_atoms": 19.5, "zero_point_energy_mev_per_atom": 72.9}, "vibrations": {"method": "Our sums over the same harmonic r²SCAN+rVV10 modes and Allen–Feldman diffusivities of our DFT code, with the cells pooled. A participation ratio is 1 where all atoms share a mode's energy equally.", "known_error": "They weren't checked against measurements. In four cells of various glasses, VASP's wavenumbers agreed within about 5 cm⁻¹ (root mean square). So small a cell describes the lowest band poorly, and overstates a localised mode's participation ratio.", "columns": ["per cent of the modes", "their mean diffusivity in mm²/s", "per cent of the conductivity at 300 K", "their mean participation ratio at Γ", "per cent of the infrared intensity at Γ, by the Born charges of every cell"], "by_wavenumber_per_cm": {"0 to 100": [9.8, 0.539, 22.3, 0.24, 0.8], "100 to 200": [17.5, 0.353, 25.3, 0.32, 4.2], "200 to 300": [16.2, 0.3, 18.5, 0.4, 11.8], "300 to 400": [14.4, 0.277, 13.6, 0.37, 14.9], "400 to 500": [11.6, 0.221, 7.6, 0.28, 13.4], "500 to 600": [8.1, 0.195, 3.9, 0.19, 15.3], "600 to 700": [7.7, 0.246, 3.8, 0.19, 20.5], "700 to 800": [6.5, 0.27, 2.8, 0.21, 10.9], "800 to 900": [4.7, 0.257, 1.5, 0.18, 4.9], "900 to 1000": [3.5, 0.131, 0.5, 0.1, 3.2], "1000 to 1100": [0.1, 0.044, 0.0, 0.03, 0.1]}}, "dielectric_response": {"method": "Perturbation theory in r²SCAN+rVV10 by our DFT code, on a shifted 2×2×2 mesh, with the ions' part from the harmonic modes at Γ. One soft mode can dominate that part in a cell, so these are medians over every cell.", "known_error": "These weren't themselves checked against measurements. In 356 oxide cells both constants were a median 2% above those of a method in VASP, whose static constant erred by about 25% against measured oxides. That one was 1.6 to 1.8 times too high for five of nine films with much La or Zr, and only 0.4 to 0.6 of the four highest measured constants, those of Nb₂O₅, SrTa₂O₆, LaLuO₃ and a bismuth borate.", "electronic_dielectric_constant": 3.98, "static_dielectric_constant": 17.3, "mean_born_charges_e": {"Al": 3.09, "O": -2.31, "Ta": 5.67, "Y": 4.06}}, "run_times": ["r²SCAN+rVV10 relaxation, perturbation theory with a field and Allen–Feldman sums in our DFT code, 6 runs (99 atoms): 345 to 541 s each on 16 vCPUs (AMD EPYC)."]}